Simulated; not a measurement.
{"property": "core-level binding energies and their shifts (XPS)", "surface": "amorphous SiO₂ with 4.1 OH per nm²", "species": "Ti(OMe)4 (tetramethoxotitanium), adsorbed whole. Its Ti is bonded to 1 O of the surface; 1 of its O is bonded to 1 Si of the surface.", "structure_from": "r²SCAN+rVV10 in our DFT code relaxed it, after a search with a learned potential. It's the lowest structure found in which the adsorbate stays whole, and its reactions, which may lead lower, weren't searched for. In that functional it lies at -1.45 eV from the clean slab and the free adsorbate.", "series": ["Core levels after adsorption of compounds of Ti on amorphous SiO₂ with 4.1 OH per nm², changing the ligands", "Core levels after adsorption of Ti(OMe)4 on hydroxylated amorphous oxides, changing the oxide", "Core levels after adsorption of Ti(OMe)4 on hydroxylated SiO₂, changing its form and face", "Core levels after adsorption of Ti(OMe)4 on the metals, nitrides and oxides that meet in selective deposition, changing the surface"], "slab": "The slab was cut from a glass that the learned potential PET-MAD-S 1.6 quenched from the melt, and that r²SCAN+rVV10 relaxed to zero stress. Its lower part is held, and the cut bonds there are capped with H or OH. That potential chose which silanols to condense, and annealed the top, and r²SCAN+rVV10 then chose among several forms. Here its cell has 64 O, 29 Si, 24 H, Ti and 4 C in all, on 1.45 nm², which makes 0.69 of the added species per nm². This is one patch of 1.5 nm² of one glass, whose sites differ from each other and from other patches'. It has strained small rings, and hollows about 5 Å deep. The clean face is metastable, as a rearranged form of a slab of 101 atoms lies about 1.6 eV lower in r²SCAN+rVV10.", "definition": "A binding energy is the energy that takes one electron out of that atom's core shell, with the other electrons relaxed and the nuclei held, as in the main line of an X-ray photoelectron spectrum (XPS). It counts from the clean face's vacuum level, with the substrate's own lines held where they are on the clean face, as spectra are aligned in practice. A measured spectrum counts from the sample's Fermi level, and so lies several eV lower, so it's the distances between the lines here, the substrate's included, that compare with one. A shift is this line less the other, so that a positive one is a higher binding energy. Its initial-state part is the change in the depth of the shell's Kohn–Sham level without a hole, and its final-state part is the rest, which is negative where the hole is better screened. Satellites, multiplets and vibrations are left out.", "method": "Plane-wave PAW DFT in VASP 6.6.1, in r²SCAN, HSE06 and PBEsol, all on that one structure, with a cutoff of 450 eV, real-space projectors, Gaussian smearing of 0.05 eV, the Γ point, and the Coulomb kernel cut off across the vacuum. The PAW files are O, Si_GW, H, Ti_sv and C. Each energy is the difference of two self-consistent total energies, with and without the hole (ΔSCF). The hole is spherical and has no spin, and the rest of the core is frozen. The runs have no spin. The electron leaves the slab. Our own classical correction turns the thin slab, with a hole in every cell, into a thick solid with one hole. It treats the hole as a charge in a layered dielectric (after Komsa and Pasquarello, Phys. Rev. Lett. 110, 095505, 2013), whose permittivity is the slab's own answer to a field in r²SCAN. With a hole the bands' fillings are held, with few or no empty bands, so VASP's warnings of too few bands and of their order are expected. The energy is minimised until a step gains under 3 meV, or for at most 16 steps (twice, if those still gain over 30), in PBEsol from the ground state's orbitals, and then in each other functional from the last one's. That aims at the state which grows out of the ground state, though where the hole pulls an empty level down, electrons can drift into it. Charges are Bader's, from critic2, and count the hole's own. They're only a rough guide to a shift, since a hole makes its atom's basin swell, and the border between two atoms of one element moves easily. So a species' gain of Bader electrons overstates what the hole draws from the slab, most of all where its atom is bonded to the surface. A bond here is a distance within about 0.4 Å of the sum of two covalent radii.", "scale": "The calculation gives only differences, so each functional is made to match one measured line of each element, which no shift depends on: Ti 2p3/2 at 453.8 eV from the Fermi level in titanium (as given by the X-Ray Data Booklet), with HSE06 made to match r²SCAN on TiCl4 gas instead; O 1s at 539.9 eV in H2O gas (as given by Ozaki et al., 2016); C 1s at 290.84 eV in CH4 gas (as given by Wang and Chong, 2025); Si 2p3/2 at 107.1 eV in SiH4 gas (our estimate from the 107.3 eV that Ozaki et al., 2016 give for Si 2p, which we take for the doublet's centre). ", "known_errors": "Our lab check was on OH, water and small molecules on oxides, half of them on TiO₂. r²SCAN missed 14 measured shifts between two lines of one element in one sample by 0.30 eV on average, or 11% of their mean size (HSE06 by 0.31 eV and PBEsol by 0.29 eV), and by 1.1 at most, and had the right sign in 14 of the 14 of 0.2 eV or more. It missed 4 distances between lines of unlike elements by 0.34 eV on average, or 0.16% (HSE06 by 0.26 eV and PBEsol by 0.53 eV), and by 0.5 at most. That met our own marks. It had no case like this one, with such a species on this sort of substrate, so these values' errors may be larger. A transition metal's own line in a compound is less sure: r²SCAN missed 6 measured shifts of Ti, Cr, Fe and Co between gases by 0.45 eV on average, or 18% (HSE06 by 0.30 eV). The scale of Ti is set in a metallic crystal, and carries over to other materials less well. On such scales r²SCAN's binding energies of gases were off from measurements by -0.1 to +0.1 eV for Sn, -1.2 to -0.3 eV for Ti, -1.1 to -0.3 eV for Cr, +0.3 to +0.4 eV for Fe and +0.2 to +0.9 eV for Co (at most 0.3%), and no other element was tested. A distance between such a line and another element's has that error too, and shifts between like compounds should be surer. On the molecules by which we chose the PAW files, r²SCAN's shifts differed on average from those of all-electron PySCF, whose whole core relaxes, by 0.09 eV for Ti (3%; 3 molecules; 0.10 eV in the final-state part alone), 0.03 eV for O (2%; 8 molecules; 0.05 eV in the final-state part alone), 0.05 eV for C (1%; 10 molecules; 0.03 eV in the final-state part alone) and 0.18 eV for Si (7%; 6 molecules; 0.11 eV in the final-state part alone). In tests on a few insulators and semiconductors, a line moved by 0.03 eV on average and 0.16 at most with the holes twice as far apart, at the same coverage (21 holes, in PBEsol); by 0.03 eV on average and 0.10 at most with a thicker slab (9 holes, in PBEsol); by 0.01 eV on average and 0.08 at most with a finer k-mesh (15 holes, in PBEsol); by 0.03 eV on average and 0.13 at most with a cutoff of 600 eV and exact projectors (9 holes, in r²SCAN). Between our thin slabs of one compound, the distance of the substrate's own lines from each other varies by up to about 0.4 eV (0.7 in SrTiO₃). No shift of a surface species from a free molecule was checked against measurements, and such a one also has the error of the face's vacuum level. The lines are for this coverage, and include the field of the species in the other cells. In three PBEsol tests outside metals, a quarter of the coverage moved a line by 0.14 to 0.37 eV, or 14 to 27% of the species' change to the vacuum level. A line also depends on its structure: bonds 0.02 Å shorter moved one molecule's Hf 4f by 0.22 eV.", "substrate": {"about": "Its own lines are of a hole on one atom near the clean slab's middle, which is only 5 Å under its outermost atoms, moved by their initial-state shifts to the mean of that element's atoms there.", "binding_energy_eV": {"Si 2p3/2": {"r²SCAN": 108.86, "HSE06": 108.91, "PBEsol": 108.59}, "O 1s": {"r²SCAN": 538.2, "HSE06": 538.17, "PBEsol": 538.16}}, "standard_deviation_of_those_atoms'_levels_in_r²SCAN_eV": {"Si": 0.18, "O": 0.16}, "electronic_permittivity_in_the_slab's_middle_in_r²SCAN": 2.3, "change_of_the_vacuum_level_from_the_clean_face's_in_r²SCAN_eV": -0.77}, "lines": [{"line": "Ti 2p3/2", "atom": "Ti1", "which_is": "Ti in Ti(OMe)4, bonded to 4 O, and to O of the surface", "atoms_like_it_with_itself": 1, "bond_lengths_ang": {"O": [1.78, 1.79, 1.82, 2.12], "surface O": [2.02]}, "height_over_the_clean_face's_outermost_heavy_atom_ang": 1.1, "binding_energy_eV": {"r²SCAN": 463.3, "HSE06": 463.49, "PBEsol": 462.9}, "shifts": [{"from": "free Ti(OMe)4's Ti bonded to 4 O", "eV": {"r²SCAN": 0.65, "HSE06": 0.67, "PBEsol": 0.59}, "initial-state_part_in_r²SCAN_eV": 1.33, "final-state_part_in_r²SCAN_eV": -0.68}], "in_r²SCAN": {"bader_charge_without_and_with_the_hole_e": [2.26, 2.05], "species'_gain_of_bader_electrons_with_the_hole": 0.21, "correction_for_the_hole's_images_already_included_eV": 2.52}}, {"line": "O 1s", "atom": "O2", "which_is": "O in Ti(OMe)4, bonded to C and Ti, and to Si of the surface", "atoms_like_it_with_itself": 1, "bond_lengths_ang": {"C": [1.44], "Ti": [2.12], "surface Si": [1.71]}, "height_over_the_clean_face's_outermost_heavy_atom_ang": 0.2, "binding_energy_eV": {"r²SCAN": 538.45, "HSE06": 538.49, "PBEsol": 538.5}, "shifts": [{"from": "the substrate's own line", "eV": {"r²SCAN": 0.24, "HSE06": 0.32, "PBEsol": 0.33}, "initial-state_part_in_r²SCAN_eV": 0.51, "final-state_part_in_r²SCAN_eV": -0.27}, {"from": "free Ti(OMe)4's O bonded to C and Ti", "eV": {"r²SCAN": 1.55, "HSE06": 1.58, "PBEsol": 1.5}, "initial-state_part_in_r²SCAN_eV": 1.83, "final-state_part_in_r²SCAN_eV": -0.28}], "in_r²SCAN": {"bader_charge_without_and_with_the_hole_e": [-1.36, -0.79], "species'_gain_of_bader_electrons_with_the_hole": 0.14, "correction_for_the_hole's_images_already_included_eV": 2.41}}, {"line": "C 1s", "atom": "C3", "which_is": "C in Ti(OMe)4, bonded to 3 H and O", "atoms_like_it_with_itself": 4, "bond_lengths_ang": {"H": [1.09, 1.09, 1.09], "O": [1.44]}, "height_over_the_clean_face's_outermost_heavy_atom_ang": 1.0, "binding_energy_eV": {"r²SCAN": 292.11, "HSE06": 292.17, "PBEsol": 292.0}, "shifts": [{"from": "free Ti(OMe)4's C bonded to 3 H and O", "eV": {"r²SCAN": 0.16, "HSE06": 0.18, "PBEsol": 0.11}, "initial-state_part_in_r²SCAN_eV": 0.78, "final-state_part_in_r²SCAN_eV": -0.62}], "in_r²SCAN": {"bader_charge_without_and_with_the_hole_e": [0.39, -0.6], "species'_gain_of_bader_electrons_with_the_hole": 0.1, "range_of_the_like_atoms'_initial-state_shifts_from_this_one_eV": [-0.1, 0.03], "correction_for_the_hole's_images_already_included_eV": 2.46}}, {"line": "O 1s", "atom": "O4", "which_is": "O in Ti(OMe)4, bonded to C and Ti", "atoms_like_it_with_itself": 3, "bond_lengths_ang": {"C": [1.41], "Ti": [1.78]}, "height_over_the_clean_face's_outermost_heavy_atom_ang": 1.2, "binding_energy_eV": {"r²SCAN": 537.17, "HSE06": 537.17, "PBEsol": 537.23}, "shifts": [{"from": "the substrate's own line", "eV": {"r²SCAN": -1.03, "HSE06": -1.0, "PBEsol": -0.94}, "initial-state_part_in_r²SCAN_eV": -0.3, "final-state_part_in_r²SCAN_eV": -0.73}, {"from": "free Ti(OMe)4's O bonded to C and Ti", "eV": {"r²SCAN": 0.27, "HSE06": 0.26, "PBEsol": 0.23}, "initial-state_part_in_r²SCAN_eV": 1.02, "final-state_part_in_r²SCAN_eV": -0.75}], "in_r²SCAN": {"bader_charge_without_and_with_the_hole_e": [-1.12, -0.67], "species'_gain_of_bader_electrons_with_the_hole": 0.12, "range_of_the_like_atoms'_initial-state_shifts_from_this_one_eV": [-0.24, 0.07], "correction_for_the_hole's_images_already_included_eV": 2.51}}, {"line": "Si 2p3/2", "atom": "Si5", "which_is": "surface Si bonded to 4 O, and to O of the species", "atoms_like_it_with_itself": 1, "bond_lengths_ang": {"O": [1.65, 1.67, 1.69, 1.93], "species O": [1.71]}, "height_over_the_clean_face's_outermost_heavy_atom_ang": -1.4, "binding_energy_eV": {"r²SCAN": 109.05, "HSE06": 109.13, "PBEsol": 108.76}, "shifts": [{"from": "the substrate's own line", "eV": {"r²SCAN": 0.19, "HSE06": 0.22, "PBEsol": 0.17}, "initial-state_part_in_r²SCAN_eV": 0.38, "final-state_part_in_r²SCAN_eV": -0.19}], "in_r²SCAN": {"bader_charge_without_and_with_the_hole_e": [3.24, 3.42], "correction_for_the_hole's_images_already_included_eV": 2.29}}, {"line": "O 1s", "atom": "O6", "which_is": "surface O bonded to 2 Si, and to Ti of the species", "atoms_like_it_with_itself": 1, "bond_lengths_ang": {"Si": [1.63, 1.93], "species Ti": [2.02]}, "height_over_the_clean_face's_outermost_heavy_atom_ang": -0.8, "binding_energy_eV": {"r²SCAN": 537.51, "HSE06": 537.55, "PBEsol": 537.52}, "shifts": [{"from": "the substrate's own line", "eV": {"r²SCAN": -0.7, "HSE06": -0.62, "PBEsol": -0.64}, "initial-state_part_in_r²SCAN_eV": -0.15, "final-state_part_in_r²SCAN_eV": -0.55}], "in_r²SCAN": {"bader_charge_without_and_with_the_hole_e": [-1.54, -0.9], "correction_for_the_hole's_images_already_included_eV": 2.35}}], "agreement_of_the_functionals": {"shifts_whose_sign_they_agree_on": 8, "shifts_whose_sign_they_disagree_on": 0, "their_mean_span": "0.07 eV, or 12% of the shifts' mean size"}, "clean_face's_top_atoms'_binding_energies_in_r²SCAN_eV": ["O bonded to H and Si, 0.0 Å deep: 537.80", "O bonded to H and Si, 0.4 Å deep: 538.92", "Si bonded to 4 O, 1.7 Å deep: 108.88", "O bonded to 2 Si, 2.8 Å deep: 538.15"], "structure": {"about": "In Å, with z along the outward normal. The atoms with lines are numbered, and the rest of the species and the slab's nearest atoms follow.", "cell_ang": [[12.048, 0.0, 0.0], [-0.184, 12.041, 0.0], [0.0, 0.0, 25.0]], "atoms": ["Ti1 0.00 0.00 0.00", "O2 1.76 0.85 -0.82", "C3 2.47 1.88 -0.11", "O4 -0.85 1.55 0.18", "Si5 1.79 0.58 -2.51", "O6 0.38 -0.58 -1.90", "C 0.65 -0.42 2.83", "O 1.02 -0.33 1.47", "H 0.72 0.55 3.31", "H -0.38 -0.78 2.94", "H 1.31 -1.12 3.34", "C -1.58 -2.52 0.82", "O -1.24 -1.26 0.30", "H -1.67 -3.24 0.01", "H -2.53 -2.45 1.34", "H -0.81 -2.86 1.51", "C -2.12 2.12 0.41", "H -2.20 3.05 -0.16", "H -2.23 2.35 1.47", "H -2.91 1.44 0.09", "H 2.11 2.86 -0.43", "H 3.53 1.79 -0.29", "H 2.25 1.72 0.94", "Si -0.01 -2.02 -2.56", "O 0.72 1.40 -3.46", "O 3.05 1.67 -2.69", "O 2.53 -0.79 -3.19", "O -1.57 -2.37 -2.38", "O 0.42 -1.91 -4.14", "H -3.15 2.80 -2.62", "H -3.91 -4.01 -1.24", "H -3.46 0.62 -2.40", "O 0.74 -3.26 -1.81", "O -2.76 -0.05 -2.33", "O -4.04 2.52 -2.38", "H 1.70 -3.22 -1.75", "O 5.42 2.82 -2.36", "Si 2.00 -1.70 -4.45", "O -3.87 -4.97 -1.10", "O -4.11 -2.34 -1.77", "Si 0.20 2.69 -4.26", "O -2.62 5.26 -2.40", "Si 4.23 2.45 -3.40", "O -0.10 5.19 -1.48", "Si -2.96 -1.61 -2.68", "Si -1.06 5.02 -2.77", "O -0.87 3.51 -3.33"]}, "run_times": ["the ground state of a slab in VASP, in PBEsol and then r²SCAN and then HSE06, with its answer to a field (122 atoms): 1,338 s on 16 vCPUs (AMD EPYC).", "a core hole of a slab in VASP, in PBEsol and then r²SCAN and then HSE06, 6 runs (122 atoms): 579 to 1,029 s each on 16 vCPUs (AMD EPYC, Intel Xeon)."]}